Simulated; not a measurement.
{"property": "adsorption energy", "adsorbate": "Hacac", "adsorbate_name": "acetylacetone (enol)", "adsorbate_formula": "C5H8O2", "surface": "bare ZrN(100)", "series": ["Adsorption of Hacac on the bare (100) faces of cubic nitrides and carbides, changing the compound"], "definition": "The energy of the slab with one adsorbate, less those of the relaxed clean slab and the free adsorbate, so that a negative one means binding. It has no zero-point, thermal or spin–orbit term.", "method": "Plane-wave PAW DFT, with a dipole correction and Gaussian smearing of 0.2 eV, extrapolated to none. r²SCAN+rVV10 relaxed the slabs at a cutoff of 570 eV with a shifted 2×2 mesh, and their energies are single points with a Γ-centred 3×3 mesh. rev-vdW-DF2 and vdW-DF2 each relaxed the lowest structure and its references again, with no search of its own (so a looser form may be lower in it) and with the slab scaled to its own lattice, at 510 eV (570 for vdW-DF2). The free adsorbate is in a box, at Γ with 0.01 eV of smearing, relaxed from a conformer that the learned potential OrbMol chose. The DFT code's cutoffs are the middle of a smooth edge, and its single points have its search for lower electronic states. The slab's runs have no spin.", "slab": "The slab was cut from the bulk crystal, with 4 atomic layers. The lowest 2 are held at the bulk's places. Its cell has 52 Zr and 52 N, and one adsorbate on one side, which is 0.73 per nm².", "search": "The learned potential PET-MAD with D3 and another learned potential proposed poses from 240 starts and 48 further moves. DFT took a few steps in 10 trials, and went on to relax 1. The search was for the whole molecule, and didn't look for its reactions, whose products may lie much lower. Starts were put in contact, so a barrier may lie between the gas and a structure here.", "known_errors": "Against 5 measured energies of small molecules on RuO₂, IrO₂ and TiN, r²SCAN+rVV10 failed our check. It missed them by 0.47 eV on average (41% of their mean), mostly binding too strongly. The other methods' errors in the energies were 31% in rev-vdW-DF2, 17% in vdW-DF2 and 36% in RPBE. Against the RPA on its own structures, on Cu, Ru, Mo and TiN, r²SCAN+rVV10 bound molecules more strongly by 0.42 eV on average (44%, in 38 cases), and atoms and radicals by 0.45 eV (12%, in 17). rev-vdW-DF2 did so by 21% and 13%. In 70 random cases, two searches that were at least as thorough as this one differed by over 0.05 eV in five (by up to 1.2 eV, or about 50%), and in a sixth only one of them found a minimum with the molecule whole. So a lower structure is missed in a few per cent or more. In 25 cases, 1.3 to 2 times the area moved the energy by 0.02 eV on average (1%), and 0.19 at most. On ten metallic faces two more held layers moved CO's and O's energies by 0.06 eV on average (2%), and by 0.13 at most.", "adsorption_energy_eV": {"r²SCAN+rVV10": -3.19, "rev-vdW-DF2": -2.64, "vdW-DF2": -2.65}, "agreement": "The 3 functionals agree on the sign. They span 0.55 eV, or 17% of r²SCAN+rVV10's value.", "log10_of_the_desorption_rate_per_s": {"about": "Only an estimate, which takes the binding energy for the barrier. Its prefactor of 1e16 per second is assumed, and could be off by two or three powers of ten. Each 0.1 eV of error in the energy is about another, and r²SCAN+rVV10 mostly binds too strongly, so the true rate is probably higher, and may lie outside the range. A reaction may come first.", "150 °C": {"r²SCAN+rVV10": -22, "range_over_the_functionals": [-22, -15]}, "300 °C": {"r²SCAN+rVV10": -12, "range_over_the_functionals": [-12, -7]}}, "in_r²SCAN+rVV10": {"geometry": {"about": "A bond here is a distance within 0.4 Å of the sum of two covalent radii, or 0.3 Å with H.", "binding": "2 of its O are each bonded to 1 Zr of the surface; 1 of its C is bonded to 1 Zr of the surface.", "bonds_to_the_surface": {"adsorbate O (which had bonds to 1 C) to surface Zr (which had 5 N among its neighbours)": {"ang": [2.14], "bond_index_ICOBI": [0.55]}, "adsorbate O (which had bonds to 1 C and 1 H) to surface Zr (which had 5 N among its neighbours)": {"ang": [2.29], "bond_index_ICOBI": [0.36]}, "adsorbate C (which had bonds to 2 C and 1 O) to surface Zr (which had 5 N among its neighbours)": {"ang": [2.43], "bond_index_ICOBI": [0.51]}}, "height_of_its_lowest_O_over_the_outermost_N_and_Zr_ang": 2.17, "its_most_changed_bonds_free_and_adsorbed_ang": {"C–O": [[1.312, 1.507], [1.254, 1.354]], "C–C": [[1.376, 1.477], [1.426, 1.373], [1.486, 1.518], [1.501, 1.503]], "O–H": [[1.036, 0.988]]}, "largest_move_in_the_slab_but_for_H_ang": {"N": 0.24}, "shortest_distance_to_its_periodic_images_ang": 6.24}, "parts_of_the_energy_eV": {"straining_the_slab": 0.78, "straining_the_adsorbate": 2.77, "between_its_periodic_images_without_the_slab": -0.01, "joining_the_two_in_those_shapes": -6.73}, "rVV10's_term_within_the_whole_eV": -0.55, "bader_charges_e": {"net_on_the_adsorbate's_atoms": -1.38, "at_its_closest_bonds_before_and_after": {"adsorbate O (which had bonds to 1 C)": [-1.2, -1.27], "adsorbate O (which had bonds to 1 C and 1 H)": [-1.2, -1.18], "adsorbate C (which had bonds to 2 C and 1 O)": [0.68, 0.09], "surface Zr (which had 5 N among its neighbours)": [1.99, 2.25]}}, "dipole_of_the_free_adsorbate_debye": 3.12, "work_function_clean_and_covered_eV": [2.29, 2.68], "d_band_centre_of_the_clean_site_from_the_fermi_level_eV": {"Zr": 1.4}, "structure": {"about": "In Å, from the slab's nearest atom, with z along the outward normal.", "cell_ang": [[11.67, 0.0, 0.0], [0.0, 11.67, 0.0], [0.0, 0.0, 28.0]], "adsorbate": ["C 0.33 2.43 3.10", "C 1.17 1.36 2.47", "O 0.47 0.27 2.07", "C 2.54 1.40 2.48", "C 3.51 0.34 2.14", "C 4.60 0.17 3.19", "O 2.80 -0.99 2.06", "H -0.07 2.06 4.05", "H -0.52 2.67 2.46", "H 0.91 3.34 3.30", "H 2.99 2.29 2.92", "H 5.29 -0.62 2.89", "H 5.17 1.09 3.29", "H 4.19 -0.09 4.18", "H 1.86 -0.78 2.25"], "nearest_atoms_of_the_slab": ["Zr 0.00 0.00 0.00", "Zr 2.71 -1.80 -0.08", "Zr 4.47 0.88 -0.03", "N -0.46 2.24 -0.12", "N 2.21 0.45 -0.29", "Zr 1.80 2.67 -0.12", "N 4.96 -1.37 -0.11", "N 0.46 -2.25 -0.07", "Zr -0.90 4.49 -0.20", "N 4.04 3.13 -0.07", "N -2.24 -0.45 -0.07", "Zr -2.70 1.79 -0.20", "Zr 7.18 -0.91 -0.20", "N 6.72 1.33 -0.05", "N 1.35 4.92 -0.04", "N 3.15 -4.04 -0.06", "N -3.14 4.03 -0.05"]}}, "as_the_other_functionals_relaxed_it": {"rev-vdW-DF2": {"lattice_longer_by_percent": 0.0, "bond_from_its_O_to_Zr_ang": 2.14}, "vdW-DF2": {"lattice_longer_by_percent": 2.4, "bond_from_its_O_to_Zr_ang": 2.14}}, "orbital_levels_from_the_vacuum_eV": {"about": "An empty level within 1.2 eV of the vacuum is left out.", "r²SCAN+rVV10": {"free_adsorbate": {"highest_filled": -6.14, "lowest_empty": -2.11}}}, "runs_below": "They are those on the slab with its adsorbate, and any that ran out of memory. The references' had like inputs, and are left out with their warnings. The first steps were stopped after six on purpose, which the DFT code can call a failure.", "run_times": ["relaxations with a learned potential, and not DFT (119 atoms): 32 s on one shared H100.", "search for poses with the learned potential PET-MAD-S 1.6.0 and D3 (119 atoms): 1,213 s on 16 vCPUs (AMD EPYC).", "r²SCAN+rVV10 first steps from several poses in the DFT code, 3 runs (119 atoms): 711 to 2,833 s each on 8 vCPUs (Intel Xeon).", "r²SCAN+rVV10 relaxation (119 atoms): 306 s on 8 vCPUs (AMD EPYC).", "r²SCAN+rVV10 single point (119 atoms): 770 s on 16 vCPUs (Intel Xeon).", "rev-vdW-DF2 relaxation (119 atoms): 245 s on 8 vCPUs (AMD EPYC).", "rev-vdW-DF2 single point (119 atoms): 111 s on 16 vCPUs (AMD EPYC).", "vdW-DF2 relaxation (119 atoms): 719 s on 8 vCPUs (AMD EPYC).", "vdW-DF2 single point (119 atoms): 154 s on 16 vCPUs (Intel Xeon)."]}